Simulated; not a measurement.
{"formula": "LaVO4", "space_group": "P2_1/c", "property": "band gap", "method": {"name": "HSE06, without phonons or spin–orbit coupling, but for the values that name the coupling", "program": "dft", "known_error": "In our tests on 35 oxides of early transition metals to which it gave over 4 eV, HSE06's gap was always wider than the measured one, mostly an edge of absorption, by 1.0 eV on average."}, "notes": ["HSE06's band edges were sought on its k-mesh, at points where the ground state's bands lie at or near their edges, and where its own levels pointed to a narrower gap. So a place that symmetry doesn't fix is usually taken from those bands, and is only rough.", "Coordinates of k are in the reciprocal axes of the conventional cell.", "The remaining notes are on the crystal's structure and ground state.", "A real form can lie above another if it is made at high pressure or temperature. DFT can also misrank two forms, as r²SCAN puts rutile above anatase, and hcp Co above bcc."], "caution": "The crystal's structure or ground state is in some doubt; see the notes after the results.", "structure": {"cell": {"a": 6.723, "b": 7.29, "c": 8.399, "beta": 125.72}, "sites": [["La", "4e", 0.1756, 0.1564, 0.2781], ["V", "4e", 0.3137, 0.6649, 0.1988], ["O", "4e", 0.1115, 0.6562, 0.6141], ["O", "4e", 0.1815, 0.0016, 0.7541], ["O", "4e", 0.3424, 0.6054, 0.0181], ["O", "4e", 0.3911, 0.2203, 0.1184]], "relaxed_in": "r²SCAN", "starting_structure": "a measured one from the Crystallography Open Database"}, "values": {"band_gap_eV": 5.15, "gap_type": "indirect", "valence_top_at": "zone-boundary point k = (0.5, 0, 0)", "conduction_bottom_at": "near k = (0.5, 0.37, 0)", "least_direct_gap_eV": 5.25, "least_direct_gap_at": "near k = (0.33, 0.11, 0.2)", "band_gap_with_spin_orbit_eV": 5.15}, "measured": ["The measured optical gap is about 3.4 eV, from a Tauc plot that assumes an indirect gap, at room temperature, by diffuse reflectance, on a polycrystal, taken here to be of the form with space group P2_1/c (Dua et al., arXiv:2102.02442, 2021).", "A measured optical gap includes the effect of vibrations, which usually narrow it, by as much as 1 eV in the widest gaps. The exciton's binding lowers it too, and only some calculations include that. It can lie above a calculated one where the gap is indirect or forbidden, or where it is read from a Tauc plot, which depends on the kind of transition that is assumed.", "Measured: band gap 3.4 eV (monoclinic monazite, powder, 300 K, diffuse reflectance).", "Measured: band gap 3.5 eV (monoclinic monazite, powder)."], "ground_state": {"method": "r²SCAN", "program": "dft", "energy_above_hull_meV_per_atom": 10, "band_gap_eV": 3.94, "magnetic_order": "none"}, "notes_on_the_results": {"notes": ["Spin–orbit coupling doesn't change the gap in r²SCAN on this structure, and so is taken not to change HSE06's.", "The remaining notes are on the crystal's structure and ground state.", "The crystal lies 10 meV per atom above another structure of this formula, one from the Materials Project in space group I4_1/amd."]}, "run_times": {"this_property": ["HSE06 single point with band energies (24 atoms, 20 k-points, bands at 3 k-points): 2.5 min on 16 vCPUs (Intel Xeon).", "r²SCAN+SOC single point with band energies (24 atoms, 36 k-points, with a search for the band edges): 19 min on 16 vCPUs (AMD EPYC).", "Together these used 5.8 vCPU-hours.", "Of these, the runs added for a study of the band edges with spin–orbit coupling used 5.1 vCPU-hours."]}}